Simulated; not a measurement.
{"formula": "CaAg2Zn9", "space_group": "R-3m", "property": "relaxed structure and formation energy", "method": {"name": "r²SCAN", "program": "dft", "known_error": "On alloys and other crystals with few anions or none in our tests, it missed measured formation enthalpies by 0.05 eV per atom and volumes by 1.5% on average. Its competing phases and elements may have used any of our builds. Put on one zero, their energies agreed within 0.13 meV per atom in nine of ten, but about one magnetic run in fifty ended in another state."}, "notes": ["A learned potential took the relaxation's first steps, and DFT finished it. No distortion of lower symmetry was looked for, except any that an order of spins or orbitals brings, so the crystal may be unstable against one.", "The hull is built from a list of measured and predicted phases of these elements, in the same method. Most of those were relaxed by a learned potential and then loosely by DFT, which in a few left the potential's cell as it was.", "In our tests the cohesive energies of 22 transition metals missed by 0.4 eV per atom on average, and a compound carries its elements' errors in proportion.", "The states at the Fermi level are averaged over about 0.1 eV.", "A label such as Zn1 counts that element's sites, in the structure's order.", "The formation energy is relative to fcc Ca, fcc Ag and hcp Zn.", "Our list of phases has no other structure of this formula, so none was compared."], "values": {"formation_energy_eV_per_atom": -0.157, "energy_above_hull_meV_per_atom": 33, "cohesive_energy_eV_per_atom": 1.91, "band_gap_eV": 0.0, "states_at_fermi_level_per_eV_per_atom": 0.21, "unenhanced_sommerfeld_coefficient_mJ_per_K2_per_mol_of_atoms": 0.5, "density_g_per_cm3": 7.38, "volume_Å3_per_atom": 15.84, "magnetic_order": "none", "dimensions_of_bonding": 3, "is_polar": false, "nearest_neighbours_Å": {"Zn–Zn": 2.5, "Ag–Zn": 2.9, "Ca–Zn": 2.97}, "neighbours": {"Ca": "18 Zn (6 at 2.97 and 12 at 3.35 Å) and 2 Ag at 3.49 Å", "Ag": "12 Zn (6 at 2.90, 3 at 3.02 and 3 at 3.04 Å), 3 Ag at 3.25 Å and 1 Ca at 3.49 Å", "Zn1": "6 Zn at 2.50 Å and 6 Ag at 3.04 Å [icosahedron]", "Zn2": "9 Zn (3 at 2.60, 3 at 2.63 and 3 at 2.97 Å) and 3 Ca at 2.97 Å", "Zn3": "7 Zn at 2.50 to 2.63 Å, 3 Ag (2 at 2.90 and 1 at 3.02 Å) and 2 Ca at 3.35 Å [icosahedron]"}, "lowest_mixture_of_other_formulas": [{"formula": "Ca4Zn51", "space_group": "R-3", "share_of_atoms": 0.548, "formation_energy_eV_per_atom": -0.196, "structure_is_from": "the Materials Project"}, {"formula": "CaAg6Zn6", "space_group": "Immm", "share_of_atoms": 0.32, "formation_energy_eV_per_atom": -0.157, "structure_is_from": "OQMD"}, {"formula": "CaAgZn5", "space_group": "Pnma", "share_of_atoms": 0.132, "formation_energy_eV_per_atom": -0.245, "structure_is_by_analogy": true}], "energy_above_that_mixture_meV_per_atom": 33}, "structure": {"cell": {"a": 5.15, "c": 24.822}, "sites": [["Ca", "3a", 0, 0, 0], ["Ag", "6c", 0, 0, 0.1404], ["Zn", "3b", 0, 0, 0.5], ["Zn", "6c", 0, 0, 0.3334], ["Zn", "18h", 0.1641, 0.8359, 0.2468]], "relaxed_in": "r²SCAN", "before_relaxation": {"source": "a calculated one from the Alexandria database", "space_group": "R-3m", "cell": {"a": 5.21, "c": 25.336}, "sites": [["Ca", "3a", 0, 0, 0], ["Ag", "6c", 0, 0, 0.1392], ["Zn", "3b", 0, 0, 0.5], ["Zn", "6c", 0, 0, 0.3332], ["Zn", "18h", 0.1642, 0.8358, 0.2469]]}}, "notes_on_the_results": {"notes": ["No lower state came from starting with parallel spins."]}, "run_times": {"relaxation_and_ground_state": ["The learned potential PET-MAD, first guess at the structure, which DFT may not use (12 atoms): 13 s on 4 vCPUs (Intel Xeon).", "r²SCAN single point, 5 runs (12 atoms): from 8 s (49 k-points, spin-polarised) to 17 s (500 k-points) on 4 vCPUs (AMD EPYC), summing to 61 s.", "r²SCAN relaxation (12 atoms, 196 k-points, 5 steps): 8 s on 16 vCPUs (AMD EPYC).", "r²SCAN single point with band energies (12 atoms, 256 k-points, bands at 150 k-points): 10 s on 16 vCPUs (AMD EPYC).", "Together these used 9.7 vCPU-minutes."]}}